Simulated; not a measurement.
{"material": "amorphous SiO₂/largely crystalline HfO₂ with an oxide layer of 50% Ce and 50% Te", "family": "dipole layers between amorphous silica and largely crystalline hafnia", "design": {"dopant": "Ce", "codopant": "Te", "share": 50}, "added_cations_1e14_per_cm2": {"Ce": 3.63, "Te": 3.63}, "method": "Learned potentials made this structure. NEP89 quenched the two films, and PET-MAD relaxed them, and then, with every mass set to 25 u, melted the middle of the stack at 5000 K, held it at 3200 K for 4.5 ps, cooled it to 1400 K in 9 ps and then to 100 K, and relaxed it. r²SCAN at 500 eV (PAW, Γ point, dipole correction) then relaxed it for up to 12 steps, towards 0.12 eV/Å. Atoms tagged 0 stayed where the potentials put them, and those tagged 2 moved as one body. The undoped stacks' and crystalline oxides' values were calculated beforehand in the DFT code, with the same PAW files. A threshold shift is the vacuum step of a blank, which is the same stack with a layer of HfO₂, less this stack's.", "check_against_measurements": "This method missed its check: for six elements, differences between mean shifts were 0.32 V off, where 0.25 was allowed and predicting no change gives 0.44. That supports a large change's direction, and not its size. The other quantities are unchecked. No measured shift was compared for Ce. No measured shift was compared for Te.", "limits": "There is no silicon channel, gate metal or fixed charge, and the layer was put at the interface by hand. The potentials have no explicit long-range electrostatics. PET-MAD's energies favour large dipoles more than r²SCAN's do, so it probably exaggerates differences between layers. The slab's free faces can set its gap. The melt's height is fixed by an assumed volume for each oxide, which the added thickness mostly repeats.", "note": "This is one small glass. Its step scatters from glass to glass by 0.6 to 1.2 V, depending on the layer, so only the mean of many is a prediction. A state's shares are as the DFT code divides it among the atoms, and another division would give other shares.", "zero_of_the_shifts": "The blank only adds HfO₂ to HfO₂, which should shift nothing, yet its vacuum step lies 0.26 ± 0.05 V from that of the stack with no layer, for an unknown cause. So the zero of these shifts is unsure by about that much, and those from the blank were mostly more negative than the measured ones.", "threshold_shift_of_all_cells_V": {"mean": -0.607, "standard_error": 0.07, "cells": 121, "mean_from_the_stack_with_no_layer": -0.352}, "r2SCAN": {"vacuum_step_hafnia_less_silica_eV": -1.314, "slab_gap_eV": 1.193, "highest_filled_state_shares": {"Si": 0.0, "O": 0.8, "Hf": 0.04, "Ce": 0.01, "Te": 0.15}, "lowest_empty_state_shares": {"Si": 0.0, "O": 0.04, "Hf": 0.0, "Ce": 0.95, "Te": 0.0}, "threshold_shift_V": 0.693, "largest_force_left_eV_per_angstrom": 0.987, "dopants": {"Ce": {"effective_coordination_number": 5.29, "oxygen_bond_angstrom": 2.251, "share_of_its_oxygens_on_Si": 0.24, "share_of_its_oxygens_on_Hf": 0.62}, "Te": {"effective_coordination_number": 3.58, "oxygen_bond_angstrom": 1.949, "share_of_its_oxygens_on_Si": 0.13, "share_of_its_oxygens_on_Hf": 0.67}}, "Si_O_Si_bridges": 43, "oxygens_on_one_Si": 10, "O_O_bonds": 0}, "structure_from_the_learned_potentials": {"cell_angstrom": [10.5, 10.5, 30.0], "elements": "Si O O Si Si O O O O Si O O O Si O Si O Si O O O O Si O Si Si Si Si O O Si O O O Si Si Si Si O O O O Si O O O Si O O O O O O O O Si O O O O O O O O O Si O Si O Si O Si O O O Hf O O Hf O Hf Hf Hf O O Hf Hf O Hf O O O Hf O Hf O O O O O Hf Hf O O Hf O Hf O O O O O O Hf Hf O O Hf O O O O O Hf O Hf O O O Hf O Hf O O O Hf Hf O O Hf O O O O O O O O O O Ce O O O O Te Te O Ce O Ce O Te O O O Ce Te", "tags": "011110101110101011011100011100110011010010000101001111111101111000100001212211212121211222211211112122212211112111122122121122222212211212112121111111111111111111111111", "positions_angstrom": [[6.169, 8.598, 8.601], [10.02, 0.755, 12.696], [10.27, 3.145, 9.868], [0.009, 9.928, 13.428], [7.984, 5.682, 11.742], [3.147, 6.063, 6.842], [2.044, 7.474, 11.517], [7.966, 6.501, 6.099], [5.536, 8.258, 10.076], [8.081, 7.829, 13.481], [6.77, 0.085, 12.564], [3.481, 0.656, 8.262], [6.583, 5.142, 12.252], [1.668, 5.991, 7.532], [6.673, 8.016, 12.604], [1.436, 3.488, 6.233], [2.93, 7.75, 14.173], [0.466, 0.853, 16.026], [7.749, 8.847, 8.793], [0.371, 3.448, 12.575], [5.076, 1.407, 10.245], [1.485, 9.536, 12.85], [9.06, 3.06, 6.579], [9.16, 4.525, 7.223], [2.323, 1.757, 8.45], [10.331, 4.078, 11.164], [4.991, 5.047, 12.195], [1.021, 6.961, 10.385], [2.502, 4.258, 5.22], [5.231, 5.897, 5.442], [8.755, 7.746, 9.561], [8.723, 4.283, 11.411], [0.892, 1.212, 8.971], [1.892, 6.64, 9.012], [5.329, 7.985, 11.669], [3.566, 3.846, 14.723], [6.396, 6.218, 6.586], [2.632, 8.408, 12.718], [6.425, 4.864, 7.523], [9.197, 1.808, 7.612], [8.732, 6.413, 12.957], [5.918, 7.503, 7.442], [6.14, 3.351, 6.946], [2.119, 2.193, 6.897], [5.834, 2.175, 8.016], [2.898, 2.797, 9.557], [3.899, 4.96, 5.87], [4.13, 9.022, 12.221], [10.445, 3.09, 5.638], [4.702, 3.563, 6.197], [4.076, 3.973, 16.262], [3.432, 1.849, 12.108], [0.476, 5.514, 10.88], [6.773, 6.515, 18.616], [4.57, 6.557, 11.815], [3.954, 2.538, 10.773], [0.816, 2.144, 15.065], [8.799, 0.991, 10.043], [7.493, 2.953, 6.064], [2.056, 4.299, 14.365], [7.884, 6.767, 10.538], [10.243, 8.027, 10.242], [8.808, 1.006, 21.099], [9.209, 6.753, 8.43], [0.376, 6.528, 6.612], [5.028, 0.92, 8.68], [9.289, 8.869, 13.189], [9.854, 1.72, 9.095], [5.696, 10.062, 8.18], [9.309, 6.097, 6.982], [1.32, 4.409, 7.593], [0.639, 3.5, 14.196], [7.153, 10.203, 22.962], [7.156, 9.27, 19.491], [1.899, 2.468, 24.728], [5.403, 3.839, 23.252], [6.273, 1.77, 15.417], [1.863, 8.778, 21.119], [3.655, 6.423, 24.355], [5.415, 6.307, 20.885], [1.903, 3.838, 23.255], [5.121, 9.997, 19.249], [8.902, 9.089, 23.255], [5.349, 3.643, 21.101], [5.406, 5.277, 24.779], [7.155, 2.362, 20.629], [0.184, 7.42, 20.611], [7.151, 7.677, 22.771], [0.155, 6.424, 24.355], [0.15, 7.676, 22.771], [8.903, 7.719, 24.728], [5.299, 8.826, 17.536], [3.525, 7.459, 20.653], [5.404, 0.028, 24.778], [7.649, 1.166, 16.933], [6.949, 3.821, 19.185], [1.733, 0.484, 17.07], [9.017, 8.834, 21.114], [1.9, 7.718, 24.73], [5.373, 7.352, 15.525], [1.902, 9.088, 23.256], [7.154, 6.424, 24.354], [3.648, 7.676, 22.772], [8.72, 6.398, 20.579], [0.153, 1.175, 24.353], [0.153, 10.202, 22.965], [0.058, 2.425, 20.683], [0.204, 6.01, 19.159], [5.234, 8.828, 21.045], [7.745, 9.682, 16.848], [0.149, 2.426, 22.769], [0.25, 10.081, 15.036], [0.321, 8.603, 18.958], [1.878, 4.889, 19.196], [7.076, 7.525, 20.619], [8.903, 0.027, 24.778], [3.646, 2.426, 22.769], [5.31, 5.03, 19.375], [0.154, 4.953, 22.965], [1.904, 0.026, 24.779], [3.389, 0.825, 19.286], [5.4, 2.469, 24.724], [1.905, 6.174, 20.872], [3.817, 2.3, 20.623], [1.906, 5.276, 24.78], [3.653, 1.175, 24.353], [8.9, 2.469, 24.724], [3.653, 4.952, 22.965], [5.4, 7.719, 24.727], [8.903, 3.84, 23.253], [9.15, 6.195, 16.967], [7.154, 1.176, 24.351], [3.652, 10.202, 22.965], [8.657, 2.531, 14.131], [1.941, 3.348, 21.009], [5.402, 9.09, 23.254], [1.762, 9.964, 18.938], [7.148, 2.428, 22.768], [8.877, 3.591, 21.068], [6.964, 7.885, 16.81], [8.904, 5.278, 24.778], [5.614, 0.981, 17.811], [7.154, 4.955, 22.963], [3.412, 8.805, 19.123], [3.606, 6.093, 19.012], [1.489, 5.235, 17.109], [4.261, 10.108, 15.264], [0.224, 3.504, 19.016], [0.684, 0.705, 20.011], [7.84, 7.659, 15.035], [8.168, 1.574, 12.077], [3.648, 2.202, 14.67], [10.129, 4.575, 14.971], [4.533, 4.03, 11.041], [3.764, 3.532, 19.013], [7.187, 3.433, 14.869], [3.857, 8.369, 15.925], [4.493, 4.632, 13.668], [8.856, 4.902, 18.821], [7.891, 3.306, 16.679], [4.976, 0.843, 13.295], [5.543, 1.105, 20.629], [0.264, 6.092, 15.978], [6.293, 2.537, 12.931], [7.864, 1.376, 18.934], [9.669, 1.116, 16.905], [3.996, 1.814, 16.839], [8.923, 10.229, 19.634]]}, "structure_after_r2SCAN": {"cell_angstrom": [10.5, 10.5, 30.0], "elements": "Si O O Si Si O O O O Si O O O Si O Si O Si O O O O Si O Si Si Si Si O O Si O O O Si Si Si Si O O O O Si O O O Si O O O O O O O O Si O O O O O O O O O Si O Si O Si O Si O O O Hf O O Hf O Hf Hf Hf O O Hf Hf O Hf O O O Hf O Hf O O O O O Hf Hf O O Hf O Hf O O O O O O Hf Hf O O Hf O O O O O Hf O Hf O O O Hf O Hf O O O Hf Hf O O Hf O O O O O O O O O O Ce O O O O Te Te O Ce O Ce O Te O O O Ce Te", "tags": "011110101110101011011100011100110011010010000101001111111101111000100001212211212121211222211211112122212211112111122122121122222212211212112121111111111111111111111111", "positions_angstrom": [[6.169, 8.598, 8.601], [9.838, 1.052, 12.402], [10.112, 3.131, 9.942], [-0.187, 10.172, 13.024], [7.895, 5.811, 11.81], [3.147, 6.063, 6.842], [1.938, 7.506, 11.427], [7.966, 6.501, 6.099], [5.4, 8.271, 9.99], [7.866, 8.173, 13.281], [6.514, 0.241, 12.598], [3.481, 0.656, 8.262], [6.459, 5.271, 12.229], [1.668, 5.991, 7.532], [6.483, 8.191, 12.411], [1.436, 3.488, 6.233], [2.49, 7.962, 13.988], [-0.018, 0.972, 15.722], [7.749, 8.847, 8.793], [0.474, 3.614, 12.547], [5.033, 1.483, 10.241], [1.274, 9.753, 12.444], [9.06, 3.06, 6.579], [9.16, 4.525, 7.223], [2.323, 1.757, 8.45], [10.251, 4.137, 11.184], [4.852, 5.171, 12.218], [0.942, 6.987, 10.302], [2.502, 4.258, 5.22], [5.231, 5.897, 5.442], [8.746, 7.763, 9.543], [8.677, 4.412, 11.564], [0.892, 1.212, 8.971], [1.892, 6.64, 9.012], [5.113, 8.087, 11.57], [3.45, 4.252, 14.929], [6.396, 6.218, 6.586], [2.396, 8.592, 12.515], [6.425, 4.864, 7.523], [9.197, 1.808, 7.612], [8.504, 6.664, 13.04], [5.918, 7.503, 7.442], [6.14, 3.351, 6.946], [2.119, 2.193, 6.897], [5.834, 2.175, 8.016], [2.878, 2.834, 9.521], [3.899, 4.96, 5.87], [3.933, 9.151, 12.096], [10.445, 3.09, 5.638], [4.702, 3.563, 6.197], [3.927, 4.448, 16.478], [3.286, 1.907, 12.077], [0.337, 5.567, 10.765], [5.956, 6.47, 18.076], [4.404, 6.654, 11.782], [3.889, 2.607, 10.773], [0.599, 2.375, 15.069], [8.753, 0.918, 9.941], [7.493, 2.953, 6.064], [1.893, 4.592, 14.541], [7.879, 6.819, 10.545], [10.226, 8.108, 10.164], [7.823, 0.977, 20.869], [9.209, 6.753, 8.43], [0.376, 6.528, 6.612], [5.028, 0.92, 8.68], [9.065, 9.136, 12.751], [9.854, 1.72, 9.095], [5.696, 10.062, 8.18], [9.309, 6.097, 6.982], [1.32, 4.409, 7.593], [0.539, 3.75, 14.167], [6.167, 10.198, 22.598], [6.232, 9.376, 19.407], [0.913, 2.462, 24.363], [4.417, 3.834, 22.888], [6.066, 1.822, 15.144], [0.957, 8.812, 20.721], [2.669, 6.417, 23.991], [4.463, 6.254, 20.225], [0.917, 3.832, 22.89], [4.253, 9.99, 18.977], [7.916, 9.084, 22.89], [4.345, 3.656, 20.684], [4.419, 5.272, 24.414], [6.176, 2.422, 20.287], [-0.825, 7.345, 20.25], [6.165, 7.672, 22.406], [-0.831, 6.419, 23.991], [-0.836, 7.671, 22.406], [7.916, 7.713, 24.364], [4.693, 8.829, 17.312], [2.592, 7.402, 20.266], [4.418, 0.022, 24.413], [7.125, 1.202, 16.721], [5.923, 3.802, 18.765], [1.062, 0.531, 16.901], [8.158, 8.806, 20.798], [0.914, 7.712, 24.366], [4.96, 7.681, 15.111], [0.916, 9.083, 22.892], [6.168, 6.419, 23.99], [2.661, 7.671, 22.407], [7.727, 6.392, 20.236], [-0.833, 1.169, 23.988], [-0.833, 10.196, 22.6], [-0.932, 2.403, 20.329], [-0.847, 5.895, 18.855], [4.235, 8.778, 20.724], [7.095, 9.746, 16.936], [-0.837, 2.42, 22.404], [0.014, 10.28, 14.635], [-0.55, 8.501, 18.592], [0.844, 4.863, 18.921], [6.103, 7.433, 20.235], [7.917, 0.022, 24.414], [2.66, 2.42, 22.405], [4.308, 5.029, 18.572], [-0.832, 4.948, 22.601], [0.917, 0.021, 24.414], [2.513, 0.767, 19.03], [4.414, 2.464, 24.359], [0.914, 6.181, 20.554], [2.877, 2.31, 20.316], [0.92, 5.271, 24.415], [2.667, 1.17, 23.989], [7.914, 2.464, 24.36], [2.667, 4.947, 22.6], [4.414, 7.713, 24.362], [7.917, 3.834, 22.888], [8.232, 6.286, 16.495], [6.168, 1.17, 23.987], [2.666, 10.196, 22.6], [8.411, 2.612, 13.881], [0.957, 3.36, 20.667], [4.416, 9.084, 22.89], [0.87, 9.862, 18.768], [6.162, 2.423, 22.403], [7.901, 3.592, 20.694], [6.471, 7.934, 16.46], [7.918, 5.272, 24.414], [4.743, 1.064, 17.546], [6.168, 4.949, 22.598], [2.575, 8.752, 18.72], [2.53, 6.045, 18.634], [0.559, 5.348, 16.88], [3.589, 10.306, 15.195], [-0.704, 3.412, 18.629], [-0.226, 0.691, 19.724], [7.583, 8.309, 14.826], [7.872, 1.646, 11.833], [3.497, 2.604, 14.805], [9.794, 4.746, 14.643], [4.372, 4.122, 11.093], [2.721, 3.415, 18.589], [6.922, 3.478, 14.548], [3.359, 8.491, 15.738], [4.354, 4.894, 13.742], [7.883, 4.733, 18.27], [7.54, 3.413, 16.52], [4.699, 0.944, 13.375], [4.624, 1.11, 20.33], [-0.514, 6.314, 15.722], [5.981, 2.729, 12.827], [7.174, 1.569, 18.674], [9.056, 1.11, 16.394], [3.043, 1.905, 16.841], [7.984, 10.217, 19.426]]}, "run_times": ["melt and quench of 2 cells with the learned potential PET-MAD, 64 runs (168 atoms): 3,313 to 7,117 s each on 4 vCPUs (AMD EPYC).", "r²SCAN relaxation, 127 runs (168 atoms): 425 to 18,325 s each on 16 vCPUs (AMD EPYC, Intel Xeon).", "HSE06 single point, 4 runs (168 atoms): 764 to 3,109 s each on 16 vCPUs (AMD EPYC, Intel Xeon)."]}